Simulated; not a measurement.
{"formula": "Nb6MoRu5", "space_group": "Immm", "property": "plasma frequency and Fermi velocity", "method": {"name": "r²SCAN", "program": "The DFT code and BoltzTraP2 26.3.1", "known_error": "In our tests on 28 metals, its plasma frequencies missed the measured ones by 13% in the median and were mostly too high, most of all in the magnets Fe and FeSn, at 1.7 and 2.6 times the measured."}, "notes": ["BoltzTraP2 interpolated the bands from 3306 irreducible k-points. The sums over the Fermi surface are at 300 K, without spin–orbit coupling. The plasma frequency is Drude's, unscreened. All electrons are taken to have one mean free path λ, which isn't calculated. Correlations that make electrons heavier are left out."], "structure": {"cell": {"a": 4.428, "b": 6.453, "c": 13.343}, "sites": [["Nb", "4g", 0, 0.2439, 0], ["Nb", "8l", 0, 0.2543, 0.3352], ["Mo", "2b", 0, 0.5, 0.5], ["Ru", "2c", 0.5, 0.5, 0], ["Ru", "4i", 0, 0, 0.1752], ["Ru", "4j", 0.5, 0, 0.3372]], "relaxed_in": "r²SCAN", "starting_structure": "a calculated one from the Alexandria database"}, "values": {"plasma_frequency_eV": 3.76, "rms_fermi_velocity_1e5_m_per_s": 3.18, "resistivity_times_mean_free_path_1e-16_ohm_m2": 12.2, "lowest_plasma_frequency_eV": 3.23, "highest_plasma_frequency_eV": 4.15, "resistivity_times_mean_free_path_along_best_axis_1e-16_ohm_m2": 10.8, "resistivity_times_mean_free_path_along_worst_axis_1e-16_ohm_m2": 15.9}, "ground_state": {"method": "r²SCAN", "program": "dft", "energy_above_hull_meV_per_atom": 47, "magnetic_order": "none"}, "notes_on_the_results": {"notes": ["The plasma frequency is 4.15 eV along a, 3.85 along b and 3.23 along c, with a root mean square of 3.76. On their own k-mesh, these sums have 0.85 states per eV and atom at the Fermi level.", "The resistivity times λ is 10.8 × 10⁻¹⁶ Ω m² along a, 11.1 along b and 15.9 along c, with a harmonic mean of 12.2."]}, "run_times": {"this_property": ["r²SCAN single point with band energies, 13 runs (12 atoms, 243 k-points): from 8 s (bands at 77 k-points) to 46 s (bands at 827 k-points) on 16 vCPUs, summing to 4.9 min.", "BoltzTraP2, band interpolation and Boltzmann transport, 4 runs (12 atoms, 10 bands): from 5 s (77 irreducible k-points) to 11 s (1,178 irreducible k-points) on 4 vCPUs (Intel Xeon), summing to 30 s.", "BoltzTraP2, band interpolation and Boltzmann transport (12 atoms, 10 bands, 3,306 irreducible k-points): 97 s on 32 vCPUs (AMD EPYC).", "Together these used 2.2 vCPU-hours."]}}